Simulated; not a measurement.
{"formula": "LaPdBr", "space_group": "P-3m1", "property": "spin–orbit splittings at the band edges", "method": {"name": "r²SCAN with spin–orbit coupling", "program": "dft", "known_error": "In our tests on 11 semiconductors with no atom heavier than tellurium, r²SCAN's split-off energies were typically 5% under the measured ones (in Carrier and Wei, arXiv:cond-mat/0403409), while its gaps are usually too narrow, and its spin splittings have had only one test against measurement (Sakano et al., arXiv:1205.3005)."}, "notes": ["The bands, and so the gap, were made self-consistent with spin–orbit coupling, with no atom moved.", "The crystal has an inversion, which with time reversal keeps every level twofold, so no band's spins are split.", "Coordinates of k are in the reciprocal axes of the conventional cell."], "caution": "The crystal's structure or ground state is in some doubt; see the notes after the results.", "structure": {"cell": {"a": 4.351, "c": 10.701}, "sites": [["La", "2c", 0, 0, 0.1861], ["Pd", "2d", "1/3", "2/3", 0.0405], ["Br", "2d", "1/3", "2/3", 0.6403]], "relaxed_in": "r²SCAN+rVV10", "starting_structure": "a calculated one from the Alexandria database"}, "values": {"r²SCAN_gap_without_the_coupling_eV": 0.87, "r²SCAN_gap_with_the_coupling_eV": 0.88, "valence_top_at": "near k = (0.25, 0, 0.33)", "conduction_bottom_at": "L", "valence_spin_splitting_meV": 0, "valence_spin_splitting_coefficient_α_eV_Å": 0, "conduction_spin_splitting_meV": 0, "conduction_spin_splitting_coefficient_α_eV_Å": 0}, "ground_state": {"method": "r²SCAN+rVV10", "program": "dft", "energy_above_hull_meV_per_atom": 55, "magnetic_order": "none"}, "notes_on_the_results": {"notes": ["Without the coupling, neither edge is a threefold level that lies clear of the other bands, so no split-off energy is given.", "The remaining notes are on the crystal's structure and ground state.", "In our tests on compounds of Rh, Ir, Pd, Pt or Au with oxygen or a halogen, so narrow a gap in r²SCAN+rVV10 was typically 45 to 65% narrower than HSE06's, which may itself be too wide."]}, "run_times": {"this_property": ["r²SCAN single point, 2 runs (6 atoms): 6 s (81 k-points) and 9 s (243 k-points) on 4 vCPUs (Intel Xeon).", "r²SCAN single point with band energies, 3 runs (6 atoms, 144 k-points): from 8 s (bands at 71 k-points) to 11 s (bands at 35 k-points) on 4 vCPUs, summing to 27 s.", "r²SCAN+SOC single point with band energies (6 atoms, 72 k-points, with a search for the band edges over many further k-points): 8 s on 16 vCPUs (Intel Xeon).", "Together these used 4.9 vCPU-minutes."]}}